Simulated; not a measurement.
{"formula": "C16H6O8Pb2", "space_group": "C2/m", "property": "point defect", "of": {"defect": "Cl on O's site", "site": ["O", "8j", 0.2047, 0.1908, 0.7917]}, "method": {"name": "HSE06 supercell at one k-point, with the atoms held where r²SCAN+rVV10 left them after a search in PBEsol, and corrected for its size", "program": "VASP 6.6.1, with our DFT code for the band gap and the permittivities, and pydefect 0.10.1 for the correction"}, "notes": ["Charges from +1 to −1 were calculated, in a supercell of 96 atoms whose images lie 9.5 Å apart. There, at one mean-value k-point, away from Γ, VASP relaxed eleven defect structures with PBEsol, and then, with r²SCAN+rVV10, the best at each charge that the defect held. A relaxation stops, often at its first step in the second functional, once it is predicted to gain under 4 meV more in the first or 8 meV in the second, and that gain is counted. One that runs out of steps may have up to 50 meV left. The size correction (after Kumagai and Oba) uses a static permittivity of 5.8 to 9.5 by axis. Of two sites it is on the one that is lowest at a charge of +1, by 0.24 eV in PBEsol. Its other charges were started only there, and on another site its levels may differ.", "Only the nearest neighbours are listed, so longer bonds may be left out.", "In such a compound of Pb, HSE06's gap may be too wide as well as too narrow, and the levels' depths err with it.", "The remaining notes are on the crystal's structure and ground state.", "The gap in r²SCAN+rVV10 is typically 20 to 30% too narrow, by our tests."], "caution": "Some of these results are doubtful; see the notes after them.", "structure": {"cell": {"a": 9.13, "b": 18.686, "c": 4.608, "beta": 117.89}, "sites": [["Pb", "4g", 0, 0.2254, 0], ["H", "4i", 0.113, 0, 0.396], ["H", "8j", 0.0911, 0.3847, 0.7246], ["C", "4i", 0.1986, 0, 0.6556], ["C", "4i", 0.4344, 0, 0.3263], ["C", "8j", 0.1305, 0.4361, 0.8449], ["C", "8j", 0.1889, 0.1323, 0.6407], ["C", "8j", 0.2466, 0.4358, 0.1757], ["O", "8j", 0.1202, 0.1274, 0.3308], ["O", "8j", 0.2047, 0.1908, 0.7917]], "relaxed_in": "r²SCAN+rVV10", "starting_structure": "a measured one from the Crystallography Open Database"}, "values": {"host_band_gap_eV": 3.25, "stable_charges": [1, 0], "transition_levels": [{"charges": "+1/0", "above_valence_band_eV": 2.26, "below_conduction_band_eV": 0.99}]}, "ground_state": {"method": "r²SCAN+rVV10", "program": "our DFT code", "energy_above_hull_meV_per_atom": 172, "magnetic_order": "none"}, "notes_on_the_results": {"notes": ["VASP then ran HSE06 on two of the defect's structures and on the perfect cell, with the atoms held. Those are the states that were stable in r²SCAN or might become so, and the hybrid hasn't tested any other charge. The valence-band top is the perfect cell's highest level, moved by r²SCAN's step from its k-point to the true top, and the gap of 3.3 eV is HSE06's by our DFT code. These values leave out spin–orbit coupling, which hardly changes the ground state's gap.", "As the Fermi level rises through the gap, the defect's charge goes from +1 to 0. (+1/0) lies 2.26 eV above the valence-band top and 0.99 eV below the conduction-band bottom. No negative state was found to be stable in the gap.", "Counting from the valence-band top, the study from r²SCAN+rVV10's energies, in the same gap, has (+1/0) at 2.08 eV.", "At a charge of +1, it has 1 C at 1.76 Å, where O had 1 C at 1.27 Å, and lies 0.3 Å off the site. At a charge of 0, with one unpaired electron and 64% of the atoms' spin on three C and one O, it has 1 C at 1.78 Å, where O had 1 C at 1.27 Å, and lies 0.3 Å off the site.", "At a charge of −1 the extra electrons spread widely from each of the search's usual starting structures that settled in PBEsol, whose conduction band lies too low. So three distorted starting structures were relaxed again at a k-point where that band lies 0.08 eV higher. None gave a settled structure with those electrons localised in the gap. A DX centre isn't ruled out."], "on_the_method": {"known_error": "Twenty donors' levels were 0.13 eV from measured ones on average, but the eight deeper than 0.1 eV were 0.3 off and the worst 1.2."}}, "run_times": {"this_property": ["Our DFT code, r²SCAN single point (32 atoms, 36 k-points): 16 s on 4 vCPUs (AMD EPYC).", "Our DFT code, r²SCAN single point (32 atoms, 120 k-points): 10 s on 16 vCPUs (AMD EPYC).", "Our DFT code, r²SCAN single point with band energies, 3 runs (32 atoms, 36 k-points): from 9 s (bands at 33 k-points) to 14 s (bands at 99 k-points) on 16 vCPUs (AMD EPYC), summing to 32 s.", "Our DFT code, HSE06 single point with band energies (32 atoms, 36 k-points, bands at 1 k-point): 2.1 min on 16 vCPUs (AMD EPYC).", "Our DFT code, r²SCAN single point with band energies (32 atoms, 63 k-points, bands at 4 k-points): 6 s on 16 vCPUs (AMD EPYC).", "Our DFT code, r²SCAN DFPT Γ-point phonons, permittivity and Born charges with their ground state (32 atoms, 54 k-points, further k-points of its own for the field's response): 73 s on 16 vCPUs (AMD EPYC).", "pydefect, finite-size charge corrections, 11 runs: 2 to 3 s each on 4 vCPUs, summing to 25 s.", "Its runs, timed or not, include those on the perfect crystal, and the semilocal search for the defect's structures."]}}